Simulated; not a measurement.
{"formula": "BaP3", "space_group": "C2/m", "property": "band gap under pressure", "method": {"name": "r²SCAN+rVV10, from cells of slightly less and more volume with the shape and atoms relaxed, at 0 K", "program": "dft", "known_error": "In our tests of r²SCAN on nine mostly stiff crystals without moments, the gap's dE/d ln V was on average 1.0 eV from the measured one and its dE/dP 7 meV per GPa, though a soft crystal's error per GPa can be many times that."}, "caution": "The crystal's structure or ground state is in some doubt; see the notes after the results.", "structure": {"cell": {"a": 11.673, "b": 7.664, "c": 4.764, "beta": 112.63}, "sites": [["Ba", "4i", 0.1729, 0, 0.3139], ["P", "4i", 0.4079, 0, 0.0194], ["P", "8j", 0.0839, 0.2669, 0.7095]], "relaxed_in": "r²SCAN+rVV10", "starting_structure": "a calculated one from the Materials Project"}, "values": {"gap_slope_with_pressure_meV_per_GPa": -34.1, "gap_slope_with_log_volume_eV": 1.63, "least_direct_gap_slope_with_log_volume_eV": 2.27, "hydrostatic_bulk_modulus_GPa": 47.7}, "ground_state": {"method": "r²SCAN+rVV10", "program": "dft", "energy_above_hull_meV_per_atom": 0, "band_gap_eV": 0.76, "magnetic_order": "none"}, "notes_on_the_results": {"notes": ["With 2% less and more volume (steps of 0.02 in ln V), and the shape and atoms relaxed, the pressure changes by +1.00 and −0.91 GPa, which is a bulk modulus of 47.7 GPa. Each 1% of volume changes a by 0.37%, b by 0.31% and c by 0.25%, and the angles too.", "The r²SCAN+rVV10 gap changes by −33 meV when squeezed and by +32 meV when stretched, so dE/d ln V is 1.63 eV and dE/dP is −34.1 meV per GPa.", "The least direct gap changes by −46 meV when squeezed and by +44 meV when stretched, so its dE/d ln V is 2.27 eV and its dE/dP is −47.5 meV per GPa.", "The remaining notes are on the crystal's structure and ground state.", "At its size, the gap in r²SCAN+rVV10 is typically 20 to 40% too narrow, by our tests, and can be under half the real one."]}, "run_times": {"this_property": ["r²SCAN+rVV10 relaxation in a fixed cell, 7 runs (8 atoms, 192 k-points): from 5 s (2 steps) to 12 s (5 steps) on 16 vCPUs (AMD EPYC), summing to 60 s.", "r²SCAN+rVV10 single point with band energies, 3 runs (8 atoms, 120 k-points): from 11 s to 12 s (both of those: bands at 53 k-points) on 4 vCPUs (AMD EPYC), summing to 34 s.", "Together these used 18 vCPU-minutes."]}}